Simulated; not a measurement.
{"formula": "SiBiP", "space_group": "Cc", "property": "optical response and colour of a metal", "method": {"name": "r²SCAN+rVV10", "program": "dft", "known_error": "In our tests on 21 metals, its reflectance near 633 nm missed the measured one by 4 percentage points in the median, but by 19 to 28 in copper, TiN and AuAl₂, and in an earlier test by 38 in VN."}, "notes": ["The spectrum is that of independent particles, without local fields or spin–orbit coupling. The free electrons' damping isn't calculated, but taken as 0.1 eV. The transitions between bands are smeared by 0.1 eV, and their lifetimes, which would smooth peaks and dips, are left out.", "A reflectance is a flat surface's at normal incidence, and the colour is that of its mirror reflection in daylight. They and ε are means over polarisations. The film is free-standing and has that mean ε, and the sunlight is AM1.5G. The sphere is far smaller than the wavelength, and a value for a range is a mean over photon energy. The dip is the lowest clear local minimum from 390 to 750 nm, and its place is only rough.", "Local fields would change ε most for light polarised perpendicular to its layers.", "The lowest plasmon is taken as the first energy at which ε₁ rises through zero with an ε₂ under 2, or under 5 if that zero is sharp. The strongest peak of energy loss can lie far higher. Over 8 eV ε₁ often grazes zero, so the plasmon can be many eV wide, and another zero could have counted. Its energy hasn't been tested against measurement."], "structure": {"cell": {"a": 15.515, "b": 3.457, "c": 6.044, "beta": 113.01}, "sites": [["Si", "4a", 0, 0.2384, 0], ["Bi", "4a", 0.19, 0.1819, 0.1932], ["P", "4a", 0.4277, 0.2396, 0.7597]], "relaxed_in": "r²SCAN+rVV10", "starting_structure": "a calculated one from the Alexandria database"}, "values": {"unscreened_plasma_energy_of_free_electrons_eV": 5.09, "least_unscreened_plasma_energy_over_polarisations_eV": 0.35, "polarisation_of_plasmon_and_onset": "in the direction in which the crystal conducts best", "lowest_plasmon_eV": 16.43, "interband_onset_eV": null, "reflectance_percent": {"450 nm": 43, "550 nm": 36, "633 nm": 30, "650 nm": 29}, "permittivity_at_633_nm": {"ε1": 9.9, "ε2": 4.3}, "dip_in_reflectance": {"wavelength_nm": 660, "reflectance_percent": 29}, "interband_ε2": {"0.5 eV": 1.5, "0.75 eV": 0.97, "1 eV": 1.2, "1.25 eV": 1.2, "1.5 eV": 1.8, "2 eV": 4.6, "3 eV": 14, "5 eV": 14}, "colour_CIELAB": {"L*": 66, "a*": 0, "b*": -8, "C*": 8}, "sunlight_absorbed_by_an_opaque_piece_percent": 51, "daylight_through_a_10_nm_film_percent": 47, "width_of_hyperbolic_range_eV": 1.33, "absorption_of_a_small_sphere_in_water_um2_per_um3": {"400 to 700 nm": 10, "700 to 1350 nm": 11}, "mean_interband_ε2_from_800_to_2500_nm": 1.2}, "ground_state": {"method": "r²SCAN+rVV10", "program": "dft", "energy_above_hull_meV_per_atom": 41, "magnetic_order": "none"}, "notes_on_the_results": {"notes": ["The free electrons' plasma energy is 5.09 eV (6.5 along c, 6.0 along b and 0.3 perpendicular to the bc plane). The plasmon is given for light polarised in the direction in which the crystal conducts best. That polarisation's ε₁ first rises through zero at 1.82 eV, but with an ε₂ of 3.4 that is too damped to count as a plasmon. With such a loss a zero counts only if its width is under a fifth of its energy, and this one's width is 0.37 eV. The lowest zero that is sharp, or has little loss, is the plasmon at 16.43 eV.", "Up to 8 eV, the mean ε₂ of the transitions between bands has local peaks of 17 at 3.4 eV and 19 at 4.6 eV. For light polarised in the direction in which the crystal conducts best, the ε₂ of the transitions between bands is already over 1 at 0.3 eV, the lowest energy that is looked at, so no onset is given. A clear window, in which it stays under 1 just above the plasmon, is looked for only where the plasmon lies under 5 eV.", "At 633 nm, by axis, ε is 2.6 + 3.7i along c, 10 + 8.3i along b and 17 + 0.97i perpendicular to the bc plane. Depending on the polarisation, the reflectance runs from 19 to 37%, a contrast of 19 points by the unrounded values.", "Between 0.5 and 5 eV, a small sphere of it in water absorbs with its most prominent peak at 1.63 eV, where its cross-section for each volume is 21 μm² per μm³ and ε is −3.6 + 3.5i for the polarisation that absorbs most. By 5 eV that cross-section has risen further, to 38. The sphere's plasmon needs ε₁ near −3.5 and a small ε₂.", "From 0.3 eV, the lowest energy that is looked at, to 1.63 eV the crystal is hyperbolic: ε₁ is negative for one polarisation and positive for another, and in both larger in size than ε₂. The loss matters least at 0.82 eV, where ε is −52 + 9.1i along c and 14 + 0.84i perpendicular to the bc plane. Its upper end is set by the negative ε₁, and just beyond it ε is −3.4 + 3.5i along c."]}, "run_times": {"this_property": ["r²SCAN+rVV10 single point with independent-particle optics (6 atoms, 405 k-points, 67 bands, k·p interpolation between the k-points): 1.8 min on 4 vCPUs (Intel Xeon)."]}}